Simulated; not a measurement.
{"formula": "AgAsO2", "space_group": "C2", "property": "infrared spectrum", "method": {"name": "r²SCAN, from the harmonic vibrations at Γ and the Born charges", "program": "dft", "known_error": "In our tests of r²SCAN on 200 measured infrared and Raman lines of 41 crystals, half of the frequencies were within 1.6% and nine in ten within 7%, soft ones worst, but no intensity was compared with a measurement."}, "notes": ["By symmetry, the optical modes are 11A + 10B, seen in both Raman and infrared spectra.", "Only a few kinds of bond are examined in naming a mode's motion, so it may also stretch others.", "The lines are at their harmonic, transverse frequencies. Stability away from Γ wasn't calculated. Intensities are areas, averaged over directions and for a mole of the formula as it's written. A relative one has the largest as 100. Brackets give the direction of the field that is absorbed. Only the main shares of the kinetic energy are given.", "The remaining notes are on the crystal's structure and ground state.", "r²SCAN puts Cu's and Ag's filled d levels too high, so such a compound's gap is typically 0.8 to 1.5 eV too narrow, and can close."], "caution": "Some of these results are doubtful; see the notes after them.", "structure": {"cell": {"a": 9.373, "b": 4.515, "c": 6.743, "beta": 110.75}, "sites": [["Ag", "4c", 0.1142, 0, 0.3272], ["As", "4c", 0.1657, 0.9406, 0.8324], ["O", "4c", 0.2131, 0.5579, 0.9033], ["O", "4c", 0.2255, 0.4964, 0.3197]], "relaxed_in": "r²SCAN", "starting_structure": "a calculated one from the Materials Project"}, "values": {"infrared_active_lines": 21, "strongest_line_cm-1": 678, "its_intensity_km_per_mol": 565, "total_intensity_km_per_mol": 2230, "highest_polar_longitudinal_frequency_cm-1": 810, "lines": [{"frequency_cm-1": 52, "symmetry": "A (∥ b)", "relative_intensity": 0, "raman_active": true, "kinetic_energy": "Ag 79%, As 16%"}, {"frequency_cm-1": 60, "symmetry": "B (⊥ b)", "relative_intensity": 0, "raman_active": true, "kinetic_energy": "Ag 98%"}, {"frequency_cm-1": 72, "symmetry": "A (∥ b)", "relative_intensity": 2, "raman_active": true, "kinetic_energy": "Ag 54%, As 34%"}, {"frequency_cm-1": 98, "symmetry": "A (∥ b)", "relative_intensity": 0, "raman_active": true, "kinetic_energy": "Ag 68%, As 25%"}, {"frequency_cm-1": 117, "symmetry": "B (⊥ b)", "relative_intensity": 5, "raman_active": true, "kinetic_energy": "Ag 49%, As 34%, O 17%"}, {"frequency_cm-1": 150, "symmetry": "B (⊥ b)", "relative_intensity": 3, "raman_active": true, "kinetic_energy": "O 46%, Ag 28%, As 26%"}, {"frequency_cm-1": 153, "symmetry": "A (∥ b)", "relative_intensity": 0, "raman_active": true, "kinetic_energy": "Ag 37%, As 33%, O 30%"}, {"frequency_cm-1": 174, "symmetry": "A (∥ b)", "relative_intensity": 8, "raman_active": true, "kinetic_energy": "O 84%"}, {"frequency_cm-1": 215, "symmetry": "B (⊥ b)", "relative_intensity": 9, "raman_active": true, "kinetic_energy": "As 49%, O 44%"}, {"frequency_cm-1": 226, "symmetry": "B (⊥ b)", "relative_intensity": 2, "raman_active": true, "kinetic_energy": "O 52%, As 32%, Ag 16%"}, {"frequency_cm-1": 230, "symmetry": "A (∥ b)", "relative_intensity": 0, "raman_active": true, "kinetic_energy": "As 53%, O 45%"}, {"frequency_cm-1": 318, "symmetry": "B (⊥ b)", "relative_intensity": 2, "raman_active": true, "kinetic_energy": "O 69%, As 30%"}, {"frequency_cm-1": 323, "symmetry": "A (∥ b)", "relative_intensity": 25, "raman_active": true, "kinetic_energy": "O 87%"}, {"frequency_cm-1": 360, "symmetry": "A (∥ b)", "relative_intensity": 2, "raman_active": true, "kinetic_energy": "O 72%, As 24%"}, {"frequency_cm-1": 383, "symmetry": "B (⊥ b)", "relative_intensity": 37, "raman_active": true, "kinetic_energy": "O 84%, As 16%"}, {"frequency_cm-1": 449, "symmetry": "A (∥ b)", "relative_intensity": 20, "raman_active": true, "kinetic_energy": "O 66%, As 34%", "motion": "stretches As–O"}, {"frequency_cm-1": 548, "symmetry": "B (⊥ b)", "relative_intensity": 34, "raman_active": true, "kinetic_energy": "O 83%, As 17%", "motion": "stretches As–O"}, {"frequency_cm-1": 597, "symmetry": "A (∥ b)", "relative_intensity": 94, "raman_active": true, "kinetic_energy": "O 93%", "motion": "stretches As–O"}, {"frequency_cm-1": 678, "symmetry": "B (⊥ b)", "relative_intensity": 100, "raman_active": true, "kinetic_energy": "O 86%", "motion": "stretches As–O"}, {"frequency_cm-1": 772, "symmetry": "B (⊥ b)", "relative_intensity": 50, "raman_active": true, "kinetic_energy": "O 89%", "motion": "stretches As–O"}, {"frequency_cm-1": 775, "symmetry": "A (∥ b)", "relative_intensity": 1, "raman_active": true, "kinetic_energy": "O 84%, As 16%", "motion": "stretches As–O"}]}, "ground_state": {"method": "r²SCAN", "program": "dft", "energy_above_hull_meV_per_atom": 53, "magnetic_order": "none"}, "notes_on_the_results": {"notes": ["The second strongest line, at 597 cm⁻¹, is 94% as strong as the strongest, so a small error could make them change places.", "The Born charges, as means over directions and each element's atoms, are 1.12 for Ag, 2.93 for As and −2.02 for O. A line's dipole needn't follow from the mean Born charges, since their principal values run from −3.88 to −1.10 for O."]}, "run_times": {"this_property": ["r²SCAN DFPT Γ-point phonons, permittivity and Born charges with their ground state (8 atoms, 120 k-points, further k-points of its own for the field's response): 57 s on 4 vCPUs (Intel Xeon 6975P-C)."]}}